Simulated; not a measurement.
{"material": "ErSi on c-BN(001)", "family": "contacts to nitride semiconductors", "design": {"semiconductor": "c-BN", "face": "(001)", "contact": "ErSi"}, "name": "ErSi on c-BN(001)", "semiconductor": "c-BN", "semiconductor_face": "(001)", "contact": "ErSi", "contact_structure": "CrB type", "contact_space_group": "Cmcm", "spin": "none, so any magnetic order is left out", "terminating_element": null, "segregated_element": null, "method": "Periodic cells of alternating semiconductor and contact, each with two interfaces and its own orientation of the contact, which takes the strain. The learned potential PET-MAD chose each cell's endings and arrangement. Our DFT code then relaxed all but the semiconductor's middle in r²SCAN (PAW, 480 eV). A barrier joins r²SCAN's Fermi level to the bulk's HSE06 band edges through the electrostatic potential in that middle, with spin–orbit coupling in the valence edge. It and the interface energy are means of the cell's two interfaces. The interface energy is against the bulk semiconductor and the strained contact, whose strain energy is the learned potential's, at the chemical potentials given, which are in the middle of any range that is left free, and against the pure element for any added atoms. That with no reservoir has each cell at the potentials that favour it least, of those that the two crystals allow. A relaxation has settled once its forces are under 0.12 eV/Å and the next step promises under 0.03 eV, or once they are under 0.35 eV/Å and two steps have gained under 0.03 eV.", "check_against_measurements": {"summary": "This method failed its comparison with measurements on such contacts. Against published electron barriers of 13 contacts on GaN and AlN, it was 1.16 eV off (root mean square), though studies of n-type and p-type layers differ by more than that among themselves. Within one study, the difference between two contacts was 1.00 eV off, which is worse than the 0.42 eV of predicting none. AlGaN₂, BN, most compounds and interface energies are unchecked. That comparison came before the search was made to favour stoichiometric faces, and a rerun of most of its cases was still worse than predicting none. The calculated gaps of GaN and AlN are 3.15 and 5.61 eV, against a measured 3.43 (Liu et al., MRS Proceedings) and 6.02 (Physical Review B 82, 075208, 2010). So these values are this method's, and aren't known to be a real contact's.", "properties": {}}, "known_limit": "Where our DFT code holds a lanthanide's 4f shell in the core, it uses pslibrary's PAW files with an added f projector. That projector was set by agreement with VASP, so a repeat in VASP isn't wholly independent.", "notes": ["with one cell, the barrier is that of the arrangement found, and another search could give a different one", "the 4f electrons of Er are held in the core, as for a trivalent atom", "every interface is clean and at 0 K; the search lets the outer 3 to 4 Å of each crystal mix, which for a reactive metal can take up most or all of the contact, as that may be only 11 Å thick", "the search is short and can miss the lowest arrangement, and the barriers have no image lowering or band bending", "the k-mesh is shifted to leave out the zone's centre, so states at a band's very edge aren't sampled; a negative barrier means that the Fermi level lies in the band, and its size is rough", "VASP supplied the band edges' small steps from the k-mesh to the true extrema, and the spin–orbit shift", "the learned potential was given Y in place of Er", "in choosing the cells, any more or less N than a stoichiometric face has was priced at whichever end of the semiconductor's range of chemical potentials favours it least"], "electron_barrier_eV": 3.47, "hole_barrier_eV": 2.31, "hse06_band_gap_eV": 5.78, "interface_energy_J_per_m2": 3.3, "interface_energy_with_no_reservoir_J_per_m2": 4.07, "values_are": "means over the cells", "cells_without_a_result": 0, "barrier_standard_error_eV": 0.27, "barrier_standard_error_is": "from the 0.27 eV by which such a contact's cells usually scatter", "chemical_potentials_against_the_elements_eV": {"B": -1.32, "N": -1.32, "Er": -0.9, "Si": -0.9}, "cells": [{"contact_face": "(010)", "contact_strains_percent": [6.5, -4.3], "area_angstrom2": 32.6, "formula": "B45Er12N46Si10", "electron_barrier_eV": 3.47, "hole_barrier_eV": 2.31, "interface_energy_J_per_m2": 3.3, "rough_electron_barriers_at_the_semiconductors_upper_and_lower_faces_from_the_field_in_its_middle_eV": [3.53, 3.42], "k_mesh": [6, 6, 1], "largest_force_eV_per_angstrom": 0.175, "relaxation_settled": true, "thickest_mixed_layer_angstrom": 0.0, "contact_atoms": 22, "contact_atoms_over_3.6_angstrom_from_the_semiconductors": 16, "structure_from_the_learned_potential": {"lattice_angstrom": [[2.555, 5.11, 0.0], [-5.11, 2.555, 0.0], [3.422, 0.344, 32.022]], "species": ["Er", "Er", "Er", "Er", "Si", "N", "N", "N", "B", "B", "B", "B", "B", "N", "N", "N", "N", "N", "B", "B", "B", "B", "B", "N", "N", "N", "N", "N", "B", "B", "B", "B", "B", "N", "N", "N", "N", "N", "B", "B", "B", "B", "B", "N", "N", "N", "N", "N", "B", "B", "B", "B", "B", "N", "N", "N", "N", "N", "B", "B", "B", "B", "B", "N", "N", "N", "N", "N", "B", "B", "B", "B", "B", "N", "N", "N", "N", "N", "B", "B", "B", "B", "B", "N", "N", "N", "N", "N", "B", "B", "B", "B", "B", "N", "N", "N", "Si", "Er", "Er", "Er", "Er", "Si", "Si", "Si", "Si", "Er", "Er", "Er", "Er", "Si", "Si", "Si", "Si"], "cartesian_positions_angstrom": [[-2.547, 2.2, -11.9], [1.361, 3.438, -11.839], [-0.149, 1.069, -9.572], [-1.051, 4.646, -9.376], [1.492, 3.202, -8.726], [-1.307, 2.649, -8.198], [-3.876, 2.527, -8.182], [1.196, 4.913, -8.111], [-2.592, 2.575, -7.408], [-0.127, 2.578, -7.266], [-5.042, 2.526, -7.233], [-2.504, 5.131, -7.115], [0.155, 5.087, -7.069], [-0.012, 1.284, -6.352], [-2.564, 3.845, -6.336], [-2.549, 1.282, -6.332], [-0.024, 3.816, -6.288], [-2.528, 6.392, -6.283], [-3.84, 3.837, -5.431], [-1.268, 1.289, -5.413], [-1.293, 3.827, -5.391], [-1.251, 6.392, -5.393], [1.284, 3.82, -5.385], [-3.821, 2.561, -4.519], [-1.279, 2.554, -4.508], [-1.272, 5.112, -4.507], [1.276, 2.548, -4.514], [1.287, 5.111, -4.517], [0.006, 5.111, -3.612], [-2.554, 2.558, -3.611], [-2.55, 5.111, -3.608], [0.012, 0.001, -3.615], [0.005, 2.55, -3.604], [0.0, 6.387, -2.71], [-2.555, 3.832, -2.71], [-2.555, 6.387, -2.71], [0.0, 1.278, -2.71], [0.0, 3.832, -2.71], [1.278, 3.832, -1.807], [-1.278, 1.278, -1.807], [-1.278, 3.832, -1.807], [-1.278, 6.387, -1.807], [-3.832, 3.832, -1.807], [1.278, 5.11, -0.903], [-1.278, 2.555, -0.903], [-1.278, 5.11, -0.903], [-3.832, 2.555, -0.903], [-3.832, 5.11, -0.903], [-2.555, 5.11, 0.0], [0.0, 0.0, 0.0], [0.0, 2.555, 0.0], [0.0, 5.11, 0.0], [-2.555, 2.555, 0.0], [-2.555, 6.387, 0.903], [0.0, 1.278, 0.903], [0.0, 3.832, 0.903], [0.0, 6.387, 0.903], [-2.555, 3.832, 0.903], [-1.278, 3.832, 1.807], [-1.278, 6.387, 1.807], [-3.832, 3.832, 1.807], [1.278, 3.832, 1.807], [-1.278, 1.278, 1.807], [-1.278, 5.11, 2.71], [-3.832, 2.555, 2.71], [-3.832, 5.11, 2.71], [1.278, 5.11, 2.71], [-1.278, 2.555, 2.71], [0.006, 2.546, 3.609], [-0.004, 5.111, 3.606], [-2.555, 2.554, 3.602], [-2.558, 5.113, 3.597], [0.004, 0.004, 3.608], [-2.565, 3.838, 4.503], [-0.002, 6.388, 4.506], [-2.556, 6.392, 4.505], [0.007, 3.829, 4.511], [0.007, 1.27, 4.52], [-1.291, 3.833, 5.381], [-1.27, 1.252, 5.393], [-1.289, 6.407, 5.396], [1.289, 3.831, 5.418], [-3.822, 3.845, 5.434], [-1.273, 2.531, 6.273], [-1.304, 5.133, 6.273], [1.283, 5.11, 6.321], [-3.818, 2.568, 6.334], [-3.825, 5.127, 6.346], [-0.027, 5.009, 7.069], [-2.53, 2.45, 7.117], [-0.027, 2.501, 7.219], [-2.533, 5.247, 7.255], [0.014, 0.044, 7.389], [-0.2, 3.93, 8.097], [-0.013, 1.33, 8.163], [-2.464, 6.431, 8.186], [-1.912, 3.624, 8.712], [-0.475, 6.166, 9.366], [1.067, 2.71, 9.558], [-1.699, 3.747, 11.836], [2.168, 5.109, 11.908], [-0.433, 6.319, 12.503], [0.899, 2.533, 12.632], [-1.018, 1.882, 14.134], [-2.304, 5.713, 14.122], [0.247, 4.444, 14.864], [-3.57, 3.148, 14.859], [-1.021, 1.871, 17.162], [-2.292, 5.726, 17.157], [0.258, 4.433, 17.886], [-3.573, 3.164, 17.895], [2.221, 5.076, 19.503], [-1.666, 3.808, 19.385]]}, "structure_relaxed_in_r2scan": {"lattice_angstrom": [[2.555, 5.11, 0.0], [-5.11, 2.555, 0.0], [3.457, 0.562, 31.683]], "species": ["Er", "Er", "Er", "Er", "Si", "N", "N", "N", "B", "B", "B", "B", "B", "N", "N", "N", "N", "N", "B", "B", "B", "B", "B", "N", "N", "N", "N", "N", "B", "B", "B", "B", "B", "N", "N", "N", "N", "N", "B", "B", "B", "B", "B", "N", "N", "N", "N", "N", "B", "B", "B", "B", "B", "N", "N", "N", "N", "N", "B", "B", "B", "B", "B", "N", "N", "N", "N", "N", "B", "B", "B", "B", "B", "N", "N", "N", "N", "N", "B", "B", "B", "B", "B", "N", "N", "N", "N", "N", "B", "B", "B", "B", "B", "N", "N", "N", "Si", "Er", "Er", "Er", "Er", "Si", "Si", "Si", "Si", "Er", "Er", "Er", "Er", "Si", "Si", "Si", "Si"], "cartesian_positions_angstrom": [[-2.667, 2.09, -11.914], [1.234, 3.308, -11.783], [-0.24, 0.999, -9.448], [-1.21, 4.561, -9.365], [1.393, 3.217, -8.784], [-1.326, 2.624, -8.183], [-3.886, 2.544, -8.162], [0.826, 4.889, -8.34], [-2.58, 2.557, -7.36], [-0.135, 2.587, -7.262], [-4.864, 2.538, -7.102], [-2.292, 5.139, -7.158], [-0.102, 5.083, -7.153], [-0.009, 1.28, -6.355], [-2.553, 3.856, -6.338], [-2.553, 1.276, -6.331], [-0.012, 3.81, -6.293], [-2.538, 6.398, -6.304], [-3.807, 3.862, -5.436], [-1.287, 1.271, -5.436], [-1.287, 3.814, -5.405], [-1.237, 6.399, -5.395], [1.274, 3.824, -5.414], [-3.821, 2.57, -4.518], [-1.283, 2.544, -4.512], [-1.272, 5.114, -4.506], [1.279, 2.556, -4.514], [1.281, 5.108, -4.521], [0.006, 5.108, -3.61], [-2.551, 2.556, -3.608], [-2.551, 5.11, -3.609], [0.005, 0.003, -3.617], [-0.0, 2.553, -3.613], [0.0, 6.387, -2.71], [-2.555, 3.832, -2.71], [-2.555, 6.387, -2.71], [0.0, 1.278, -2.71], [0.0, 3.832, -2.71], [1.278, 3.832, -1.807], [-1.278, 1.278, -1.807], [-1.278, 3.832, -1.807], [-1.278, 6.387, -1.807], [-3.832, 3.832, -1.807], [1.278, 5.11, -0.903], [-1.278, 2.555, -0.903], [-1.278, 5.11, -0.903], [-3.832, 2.555, -0.903], [-3.832, 5.11, -0.903], [-2.555, 5.11, 0.0], [0.0, 0.0, 0.0], [0.0, 2.555, 0.0], [0.0, 5.11, 0.0], [-2.555, 2.555, 0.0], [-2.555, 6.387, 0.903], [0.0, 1.278, 0.903], [0.0, 3.832, 0.903], [0.0, 6.387, 0.903], [-2.555, 3.832, 0.903], [-1.278, 3.832, 1.807], [-1.278, 6.387, 1.807], [-3.832, 3.832, 1.807], [1.278, 3.832, 1.807], [-1.278, 1.278, 1.807], [-1.278, 5.11, 2.71], [-3.832, 2.555, 2.71], [-3.832, 5.11, 2.71], [1.278, 5.11, 2.71], [-1.278, 2.555, 2.71], [0.003, 2.55, 3.618], [-0.002, 5.108, 3.612], [-2.554, 2.557, 3.611], [-2.558, 5.113, 3.616], [0.001, -0.002, 3.609], [-2.55, 3.835, 4.518], [-0.0, 6.388, 4.505], [-2.568, 6.396, 4.513], [-0.002, 3.831, 4.518], [0.013, 1.266, 4.519], [-1.281, 3.843, 5.418], [-1.268, 1.242, 5.392], [-1.3, 6.402, 5.406], [1.267, 3.848, 5.44], [-3.802, 3.813, 5.435], [-1.269, 2.541, 6.304], [-1.301, 5.129, 6.296], [1.276, 5.117, 6.335], [-3.814, 2.558, 6.336], [-3.833, 5.126, 6.356], [-0.03, 5.249, 7.161], [-2.53, 2.28, 7.156], [-0.017, 2.312, 7.095], [-2.527, 5.249, 7.273], [-0.001, 0.036, 7.36], [-0.232, 4.312, 8.368], [-0.01, 1.344, 8.162], [-2.496, 6.45, 8.185], [-1.918, 3.731, 8.739], [-0.549, 6.358, 9.363], [0.995, 2.81, 9.446], [-1.781, 3.873, 11.774], [2.092, 5.215, 11.923], [-0.488, 6.444, 12.399], [0.819, 2.657, 12.465], [-1.093, 1.985, 14.016], [-2.371, 5.851, 14.03], [0.146, 4.547, 14.722], [-3.61, 3.283, 14.72], [-1.111, 1.987, 16.96], [-2.319, 5.828, 16.956], [0.202, 4.529, 17.648], [-3.651, 3.282, 17.645], [2.142, 5.174, 19.265], [-1.756, 3.894, 19.255]]}}], "notes_on_the_results": {"notes": ["the search could add or remove atoms at the chemical potentials given, as if from a reservoir, and the interface energy includes what that gained; had the two crystals been their only source, with pure elements left over, the same cells would give 4.07 J/m², or less if those elements reacted in turn"]}, "run_times": ["structure search with the learned potential PET-MAD (113 atoms): 610 s on 16 vCPUs (AMD EPYC).", "r²SCAN relaxation in our DFT code (113 atoms): 106 s on 16 vCPUs (AMD EPYC).", "r²SCAN single point in our DFT code (113 atoms): 217 s on 16 vCPUs (AMD EPYC)."]}